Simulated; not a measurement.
{"material": "β-Al₀.₇₅Ga₁.₂₅O₃/β-Al₀.₅In₀.₂₅Ga₁.₂₅O₃ on β-Al₀.₅In₀.₂₅Ga₁.₂₅O₃(010)", "family": "junctions of β-Ga₂O₃'s alloys", "design": {"substrate": "beta-Al0.5In0.25Ga1.25O3", "face": "010", "first": "beta-Al0.75Ga1.25O3", "second": "beta-Al0.5In0.25Ga1.25O3"}, "junction": "β-Al₀.₇₅Ga₁.₂₅O₃/β-Al₀.₅In₀.₂₅Ga₁.₂₅O₃ on β-Al₀.₅In₀.₂₅Ga₁.₂₅O₃(010)", "structure": "β-gallia", "substrate": "β-Al₀.₅In₀.₂₅Ga₁.₂₅O₃", "face": "(010)", "method": {"program": "dft", "version": "0.2.0 for most permittivities and relaxations of superlattices", "settings": "PAW at 520 eV. Each layer is relaxed in r²SCAN as a strained bulk crystal. Its band edges are those of a dielectric-dependent hybrid, which is PBE0 with its share of exact exchange set once to the inverse of the layer's electronic permittivity in r²SCAN. r²SCAN adds the shifts from a finer k-mesh and from spin–orbit coupling. The potentials at the atoms of an r²SCAN superlattice line up the two layers, whose middles are held while the interfaces relax, and the barriers are the mean of its two interfaces'."}, "check_against_measurements": {"summary": "The barrier for electrons was compared with 10 measured junctions of β-(Al,Ga)₂O₃ on β-Ga₂O₃ (Bhuiyan et al., 2020, 2021 and 2023; Wakabayashi et al., 2018), each a valence offset from photoemission plus measured gaps, with up to 52% Al, which was rounded to eighths. Its mean error was 0.07 eV in a value and 0.12 eV in a change between two junctions, but nine of the ten come from one laboratory and are uncertain by 0.15 to 0.2 eV, and four are on (100), which isn't offered here since its calculated value depends by up to 0.2 eV on where the alloy's cell is cut. The barrier for holes, on which the type of alignment rests, failed its check, and the face's effect, alloys with In or more Al, other substrates and the gaps are unchecked.", "properties": {"barrier for electrons": {"bar": "met", "least_change_taken_as_resolved": "0.2 eV"}}, "failed": {"barrier for holes": "an error in a change of 0.133 eV, against a bar of 0.06 and 0.125 for predicting no change"}}, "warnings": "An alloy is one small ordered cell, the interfaces are undoped, and the atoms don't vibrate. Whether a layer could be grown, or would relax its strain, separate or take another structure, is untested.", "definitions": "The barrier for electrons is the second layer's conduction edge less the first's, and that for holes is the first's valence edge less the second's. Of the four methods, the last is the result, and the only one that the check against measurements speaks of. The substrate only sets the lattice in the plane. Strain is positive under tension, against a lattice that in an alloy is interpolated linearly between calculated ones.", "barriers_from_the_first_layer_into_the_second_eV": {"r²SCAN": {"electrons": -0.459, "holes": 0.032}, "HSE06": {"electrons": -0.468, "holes": 0.0}, "dielectric-dependent hybrid": {"electrons": -0.513, "holes": -0.071}, "that hybrid with spin–orbit coupling": {"electrons": -0.512, "holes": -0.071}}, "calculated_alignment": "between straddling and staggered, as one barrier is under 0.1 eV", "layers": [{"material": "β-Al₀.₇₅Ga₁.₂₅O₃", "is_an_ordered_model_of_an_alloy": true, "strains_along_the_cell_vectors_in_the_plane_percent": [1.32, 1.97], "principal_strains_in_the_plane_percent": [1.18, 2.34], "strain_along_the_growth_percent": -1.49, "mean_bonds_A": {"Al–O": 1.946, "Ga–O": 2.0, "Ga–O in tetrahedra": 1.853}, "electronic_permittivity_r2scan": 3.48, "share_of_exact_exchange": 0.288, "orbitals_of_the_edges_r2scan": {"valence": {"O 2p": 0.985, "Ga 4p": 0.006}, "conduction": {"O 2s": 0.3, "O 2p": 0.054, "Al 3s": 0.13, "Ga 4s": 0.495, "Ga 4p": 0.019}}, "gap_eV": {"r²SCAN": 3.453, "HSE06": 4.596, "dielectric-dependent hybrid": 5.717, "that hybrid with spin–orbit coupling": 5.718}, "structure_before_relaxing_A": {"symbols": ["O", "O", "O", "O", "O", "O", "O", "O", "O", "O", "O", "O", "Al", "Al", "Al", "Ga", "Ga", "Ga", "Ga", "Ga"], "cell": [[5.814, 0.0, 0.0], [-2.852713, 11.989287, 0.0], [0.0, 0.0, 2.959897]], "positions": [[0.168842, 1.978232, 0.0], [2.779763, 2.074147, 0.0], [0.079252, 5.946686, 0.0], [2.882035, 6.042601, 0.0], [0.181524, 9.91514, 0.0], [2.792444, 10.011055, 0.0], [4.308391, 0.047957, 1.479948], [1.607881, 3.920497, 1.479948], [4.218801, 4.016411, 1.479948], [-1.257514, 7.972876, 1.479948], [1.353406, 8.06879, 1.479948], [-1.347104, 11.94133, 1.479948], [3.018482, 4.076358, 0.0], [-0.057195, 7.912929, 0.0], [1.369162, 1.918286, 1.479948], [1.592125, 10.071001, 1.479948], [4.365386, 1.079036, 0.0], [-1.404099, 10.910251, 0.0], [0.022258, 4.915608, 1.479948], [2.939029, 7.073679, 1.479948]]}, "structure_after_relaxing_A": {"symbols": ["O", "O", "O", "O", "O", "O", "O", "O", "O", "O", "O", "O", "Al", "Al", "Al", "Ga", "Ga", "Ga", "Ga", "Ga"], "cell": [[5.814, 0.0, 0.0], [-2.852713, 11.989287, 0.0], [0.0, 0.0, 2.946501]], "positions": [[0.231598, 1.9723, -0.0], [2.774806, 2.129751, 0.0], [0.070761, 5.982338, 0.0], [2.872876, 5.959558, -0.0], [0.142828, 9.856131, -0.0], [2.808934, 10.029621, 0.0], [4.312403, 0.05647, 1.47325], [1.612199, 3.891155, 1.47325], [4.167588, 4.038887, 1.47325], [-1.222629, 7.897463, 1.47325], [1.324892, 8.038337, 1.47325], [-1.331008, 12.03469, 1.47325], [2.979726, 4.085128, 0.0], [-0.043524, 7.867979, -0.0], [1.413454, 1.936973, 1.47325], [1.561498, 10.082281, 1.47325], [4.39173, 1.14753, 0.0], [-1.398924, 10.940479, 0.0], [-1.7e-05, 4.889788, 1.47325], [2.943675, 7.05601, 1.47325]]}}, {"material": "β-Al₀.₅In₀.₂₅Ga₁.₂₅O₃", "is_an_ordered_model_of_an_alloy": true, "strains_along_the_cell_vectors_in_the_plane_percent": [0.0, 0.0], "principal_strains_in_the_plane_percent": [0.0, 0.0], "strain_along_the_growth_percent": -0.26, "mean_bonds_A": {"In–O": 2.133, "Ga–O": 1.997, "Al–O": 1.956, "Ga–O in tetrahedra": 1.845}, "electronic_permittivity_r2scan": 3.59, "share_of_exact_exchange": 0.278, "orbitals_of_the_edges_r2scan": {"valence": {"O 2p": 0.983, "Ga 3d": 0.01}, "conduction": {"O 2s": 0.294, "O 2p": 0.065, "In 5s": 0.135, "Ga 4s": 0.416, "Ga 4p": 0.007, "Al 3s": 0.076}}, "gap_eV": {"r²SCAN": 3.026, "HSE06": 4.128, "dielectric-dependent hybrid": 5.133, "that hybrid with spin–orbit coupling": 5.135}, "structure_before_relaxing_A": {"symbols": ["O", "O", "O", "O", "O", "O", "O", "O", "O", "O", "O", "O", "In", "Ga", "Al", "Al", "Ga", "Ga", "Ga", "Ga"], "cell": [[5.814, 0.0, 0.0], [-2.852713, 11.989287, 0.0], [0.0, 0.0, 3.054]], "positions": [[0.168842, 1.978232, 0.0], [2.779763, 2.074147, 0.0], [0.079252, 5.946686, 0.0], [2.882035, 6.042601, 0.0], [0.181524, 9.91514, 0.0], [2.792444, 10.011055, 0.0], [4.308391, 0.047957, 1.527], [1.607881, 3.920497, 1.527], [4.218801, 4.016411, 1.527], [-1.257514, 7.972876, 1.527], [1.353406, 8.06879, 1.527], [-1.347104, 11.94133, 1.527], [3.018482, 4.076358, 0.0], [-0.057195, 7.912929, 0.0], [1.369162, 1.918286, 1.527], [1.592125, 10.071001, 1.527], [4.365386, 1.079036, 0.0], [-1.404099, 10.910251, 0.0], [0.022258, 4.915608, 1.527], [2.939029, 7.073679, 1.527]]}, "structure_after_relaxing_A": {"symbols": ["O", "O", "O", "O", "O", "O", "O", "O", "O", "O", "O", "O", "In", "Ga", "Al", "Al", "Ga", "Ga", "Ga", "Ga"], "cell": [[5.814, 0.0, 0.0], [-2.852713, 11.989287, 0.0], [0.0, 0.0, 3.045912]], "positions": [[0.172324, 1.80546, 0.0], [2.689821, 1.903911, 0.0], [0.147799, 6.020946, 0.0], [2.925461, 6.211402, 0.0], [0.210551, 9.965958, 0.0], [2.737432, 10.048423, 0.0], [4.296041, -0.041287, 1.522956], [1.470456, 3.772472, 1.522956], [4.379164, 3.9762, 1.522956], [-1.200866, 8.04563, 1.522956], [1.384068, 8.200569, 1.522956], [-1.391651, 11.920697, 1.522956], [2.981441, 4.074478, 0.0], [-0.000497, 7.982445, 0.0], [1.304822, 1.783593, 1.522956], [1.573304, 10.115586, 1.522956], [4.331467, 0.992159, 0.0], [-1.431858, 10.891404, 0.0], [0.059233, 4.983225, 1.522956], [2.974358, 7.239599, 1.522956]]}}], "superlattice": {"thicknesses_A": {"β-Al₀.₅In₀.₂₅Ga₁.₂₅O₃": 10.7, "β-Al₀.₇₅Ga₁.₂₅O₃": 10.3}, "atoms_held": [2, 5, 9, 12, 16, 19, 22, 25, 29, 32, 36, 39, 44, 47, 50, 53, 58, 61, 64, 67, 71, 74, 78, 81, 85, 88, 93, 96, 100, 103, 107, 110, 113, 116, 121, 124, 127, 130, 135, 138], "structure_before_relaxing_A": {"symbols": ["O", "O", "O", "O", "O", "O", "O", "O", "O", "O", "O", "O", "O", "O", "O", "O", "O", "O", "O", "O", "O", "O", "O", "O", "O", "O", "O", "O", "O", "O", "O", "O", "O", "O", "O", "O", "O", "O", "O", "O", "O", "O", "In", "In", "In", "In", "Ga", "Ga", "Ga", "Al", "Al", "Al", "Al", "Al", "Al", "Al", "Ga", "Ga", "Ga", "Ga", "Ga", "Ga", "Ga", "Ga", "Ga", "Ga", "Ga", "Ga", "Ga", "Ga", "O", "O", "O", "O", "O", "O", "O", "O", "O", "O", "O", "O", "O", "O", "O", "O", "O", "O", "O", "O", "O", "O", "O", "O", "O", "O", "O", "O", "O", "O", "O", "O", "O", "O", "O", "O", "O", "O", "O", "O", "O", "O", "Al", "Al", "Al", "Al", "Al", "Al", "Al", "Al", "Al", "Al", "Al", "Ga", "Ga", "Ga", "Ga", "Ga", "Ga", "Ga", "Ga", "Ga", "Ga", "Ga", "Ga", "Ga", "Ga", "Ga", "Ga", "Ga"], "cell": [[5.814, 0.0, 0.0], [-2.852713, 11.989287, 0.0], [0.0, 0.0, 20.973445]], "positions": [[0.172324, 1.80546, 0.0], [0.172324, 1.80546, 3.045912], [0.172324, 1.80546, 6.091824], [0.172324, 1.80546, 9.137736], [2.689821, 1.903911, 3.045912], [2.689821, 1.903911, 6.091824], [2.689821, 1.903911, 9.137736], [0.147799, 6.020946, 0.0], [0.147799, 6.020946, 3.045912], [0.147799, 6.020946, 6.091824], [0.147799, 6.020946, 9.137736], [2.925461, 6.211402, 3.045912], [2.925461, 6.211402, 6.091824], [2.925461, 6.211402, 9.137736], [0.210551, 9.965958, 0.0], [0.210551, 9.965958, 3.045912], [0.210551, 9.965958, 6.091824], [0.210551, 9.965958, 9.137736], [2.737432, 10.048423, 3.045912], [2.737432, 10.048423, 6.091824], [2.737432, 10.048423, 9.137736], [1.443328, 11.948, 1.522956], [1.443328, 11.948, 4.568868], [1.443328, 11.948, 7.61478], [1.470456, 3.772472, 1.522956], [1.470456, 3.772472, 4.568868], [1.470456, 3.772472, 7.61478], [1.470456, 3.772472, 10.660692], [4.379164, 3.9762, 1.522956], [4.379164, 3.9762, 4.568868], [4.379164, 3.9762, 7.61478], [-1.200866, 8.04563, 1.522956], [-1.200866, 8.04563, 4.568868], [-1.200866, 8.04563, 7.61478], [-1.200866, 8.04563, 10.660692], [1.384068, 8.200569, 1.522956], [1.384068, 8.200569, 4.568868], [1.384068, 8.200569, 7.61478], [-1.391651, 11.920697, 1.522956], [-1.391651, 11.920697, 4.568868], [-1.391651, 11.920697, 7.61478], [-1.391651, 11.920697, 10.660692], [2.981441, 4.074478, 0.0], [2.981441, 4.074478, 3.045912], [2.981441, 4.074478, 6.091824], [2.981441, 4.074478, 9.137736], [-0.000497, 7.982445, 3.045912], [-0.000497, 7.982445, 6.091824], [-0.000497, 7.982445, 9.137736], [1.304822, 1.783593, 1.522956], [1.304822, 1.783593, 4.568868], [1.304822, 1.783593, 7.61478], [1.573304, 10.115586, 1.522956], [1.573304, 10.115586, 4.568868], [1.573304, 10.115586, 7.61478], [1.573304, 10.115586, 10.660692], [4.331467, 0.992159, 0.0], [4.331467, 0.992159, 3.045912], [4.331467, 0.992159, 6.091824], [4.331467, 0.992159, 9.137736], [-1.431858, 10.891404, 3.045912], [-1.431858, 10.891404, 6.091824], [-1.431858, 10.891404, 9.137736], [0.059233, 4.983225, 1.522956], [0.059233, 4.983225, 4.568868], [0.059233, 4.983225, 7.61478], [2.974358, 7.239599, 1.522956], [2.974358, 7.239599, 4.568868], [2.974358, 7.239599, 7.61478], [2.974358, 7.239599, 10.660692], [0.231598, 1.9723, 12.133943], [0.231598, 1.9723, 15.080444], [0.231598, 1.9723, 18.026945], [2.774806, 2.129751, 12.133943], [2.774806, 2.129751, 15.080444], [2.774806, 2.129751, 18.026945], [2.774806, 2.129751, 0.0], [0.070761, 5.982338, 12.133943], [0.070761, 5.982338, 15.080444], [0.070761, 5.982338, 18.026945], [2.872876, 5.959558, 12.133943], [2.872876, 5.959558, 15.080444], [2.872876, 5.959558, 18.026945], [2.872876, 5.959558, 0.0], [0.142828, 9.856131, 12.133943], [0.142828, 9.856131, 15.080444], [0.142828, 9.856131, 18.026945], [2.808934, 10.029621, 12.133943], [2.808934, 10.029621, 15.080444], [2.808934, 10.029621, 18.026945], [2.808934, 10.029621, 0.0], [4.312403, 0.05647, 10.660692], [4.312403, 0.05647, 13.607193], [4.312403, 0.05647, 16.553694], [4.312403, 0.05647, 19.500195], [1.612199, 3.891155, 13.607193], [1.612199, 3.891155, 16.553694], [1.612199, 3.891155, 19.500195], [4.167588, 4.038887, 10.660692], [4.167588, 4.038887, 13.607193], [4.167588, 4.038887, 16.553694], [4.167588, 4.038887, 19.500195], [-1.222629, 7.897463, 13.607193], [-1.222629, 7.897463, 16.553694], [-1.222629, 7.897463, 19.500195], [1.324892, 8.038337, 10.660692], [1.324892, 8.038337, 13.607193], [1.324892, 8.038337, 16.553694], [1.324892, 8.038337, 19.500195], [1.521705, 0.045403, 13.607193], [1.521705, 0.045403, 16.553694], [1.521705, 0.045403, 19.500195], [2.979726, 4.085128, 12.133943], [2.979726, 4.085128, 15.080444], [2.979726, 4.085128, 18.026945], [-0.043524, 7.867979, 12.133943], [-0.043524, 7.867979, 15.080444], [-0.043524, 7.867979, 18.026945], [-0.043524, 7.867979, 0.0], [1.413454, 1.936973, 10.660692], [1.413454, 1.936973, 13.607193], [1.413454, 1.936973, 16.553694], [1.413454, 1.936973, 19.500195], [1.561498, 10.082281, 13.607193], [1.561498, 10.082281, 16.553694], [1.561498, 10.082281, 19.500195], [4.39173, 1.14753, 12.133943], [4.39173, 1.14753, 15.080444], [4.39173, 1.14753, 18.026945], [-1.398924, 10.940479, 12.133943], [-1.398924, 10.940479, 15.080444], [-1.398924, 10.940479, 18.026945], [-1.398924, 10.940479, 0.0], [-1.7e-05, 4.889788, 10.660692], [-1.7e-05, 4.889788, 13.607193], [-1.7e-05, 4.889788, 16.553694], [-1.7e-05, 4.889788, 19.500195], [2.943675, 7.05601, 13.607193], [2.943675, 7.05601, 16.553694], [2.943675, 7.05601, 19.500195]]}, "structure_after_relaxing_A": {"symbols": ["O", "O", "O", "O", "O", "O", "O", "O", "O", "O", "O", "O", "O", "O", "O", "O", "O", "O", "O", "O", "O", "O", "O", "O", "O", "O", "O", "O", "O", "O", "O", "O", "O", "O", "O", "O", "O", "O", "O", "O", "O", "O", "In", "In", "In", "In", "Ga", "Ga", "Ga", "Al", "Al", "Al", "Al", "Al", "Al", "Al", "Ga", "Ga", "Ga", "Ga", "Ga", "Ga", "Ga", "Ga", "Ga", "Ga", "Ga", "Ga", "Ga", "Ga", "O", "O", "O", "O", "O", "O", "O", "O", "O", "O", "O", "O", "O", "O", "O", "O", "O", "O", "O", "O", "O", "O", "O", "O", "O", "O", "O", "O", "O", "O", "O", "O", "O", "O", "O", "O", "O", "O", "O", "O", "O", "O", "Al", "Al", "Al", "Al", "Al", "Al", "Al", "Al", "Al", "Al", "Al", "Ga", "Ga", "Ga", "Ga", "Ga", "Ga", "Ga", "Ga", "Ga", "Ga", "Ga", "Ga", "Ga", "Ga", "Ga", "Ga", "Ga"], "cell": [[5.814, 0.0, 0.0], [-2.852713, 11.989287, 0.0], [0.0, 0.0, 20.973445]], "positions": [[0.183985, 1.877339, 0.034383], [0.168523, 1.819054, 3.059213], [0.172324, 1.80546, 6.091824], [0.175121, 1.8636, 9.132842], [2.68945, 1.916258, 3.059281], [2.689821, 1.903911, 6.091824], [2.702376, 1.931139, 9.133679], [0.107466, 6.025511, 0.010321], [0.149993, 6.018508, 3.052831], [0.147799, 6.020946, 6.091824], [0.106934, 5.96591, 9.153173], [2.934813, 6.221964, 3.050533], [2.925461, 6.211402, 6.091824], [2.904647, 6.203318, 9.105164], [0.170871, 9.893097, 0.066302], [0.205938, 9.960798, 3.048966], [0.210551, 9.965958, 6.091824], [0.198678, 9.945474, 9.145073], [2.738085, 10.032313, 3.059507], [2.737432, 10.048423, 6.091824], [2.735087, 10.04854, 9.115719], [1.43839, 11.947558, 1.545478], [1.443328, 11.948, 4.568868], [1.440885, 11.947107, 7.613976], [1.487528, 3.79131, 1.525089], [1.470456, 3.772472, 4.568868], [1.48703, 3.776879, 7.628489], [1.547189, 3.832683, 10.76948], [4.394254, 3.96274, 1.512592], [4.379164, 3.9762, 4.568868], [4.372688, 3.965642, 7.635433], [-1.168823, 8.008063, 1.481657], [-1.200866, 8.04563, 4.568868], [-1.199375, 8.040184, 7.621928], [-1.213751, 7.962769, 10.702247], [1.357612, 8.174948, 1.500023], [1.384068, 8.200569, 4.568868], [1.373888, 8.195166, 7.617193], [-1.388366, 11.948806, 1.551409], [-1.391651, 11.920697, 4.568868], [-1.392643, 11.934276, 7.610341], [-1.364876, 11.975082, 10.621323], [3.010821, 4.097096, -0.027666], [2.990301, 4.092277, 3.037806], [2.981441, 4.074478, 6.091824], [3.006302, 4.094386, 9.193183], [-0.007255, 7.968477, 3.035636], [-0.000497, 7.982445, 6.091824], [-0.024931, 7.93648, 9.163225], [1.318559, 1.81925, 1.553278], [1.304822, 1.783593, 4.568868], [1.314167, 1.806705, 7.606076], [1.549899, 10.098489, 1.563055], [1.573304, 10.115586, 4.568868], [1.567392, 10.106076, 7.606122], [1.552413, 10.092981, 10.60898], [4.3545, 1.03572, 0.058949], [4.329317, 1.005556, 3.059783], [4.331467, 0.992159, 6.091824], [4.346882, 1.008241, 9.120957], [-1.437735, 10.891274, 3.052966], [-1.431858, 10.891404, 6.091824], [-1.433988, 10.899909, 9.125817], [0.067873, 4.988842, 1.526439], [0.059233, 4.983225, 4.568868], [0.06167, 4.967534, 7.609185], [2.979094, 7.265545, 1.537302], [2.974358, 7.239599, 4.568868], [2.969676, 7.246553, 7.605991], [2.951992, 7.150218, 10.671175], [0.220367, 1.894047, 12.122582], [0.231598, 1.9723, 15.080444], [0.230976, 1.91383, 18.02405], [2.768668, 2.092396, 12.135966], [2.774806, 2.129751, 15.080444], [2.766812, 2.107153, 18.026731], [2.701928, 1.938675, 0.039494], [0.099393, 6.036521, 12.144272], [0.070761, 5.982338, 15.080444], [0.097881, 6.032091, 17.99945], [2.87131, 5.975793, 12.101722], [2.872876, 5.959558, 15.080444], [2.878414, 5.984607, 18.05682], [2.902813, 6.190523, 0.065175], [0.162984, 9.878855, 12.093369], [0.142828, 9.856131, 15.080444], [0.147494, 9.863341, 18.018613], [2.766766, 10.041708, 12.054866], [2.808934, 10.029621, 15.080444], [2.806656, 10.010139, 18.04172], [2.765069, 10.033539, 0.108888], [4.294957, -0.026106, 10.640461], [4.308227, 0.048033, 13.610286], [4.312403, 0.05647, 16.553694], [4.299086, 0.028059, 19.504407], [1.607753, 3.887261, 13.608649], [1.612199, 3.891155, 16.553694], [1.548343, 3.848486, 19.381327], [4.268729, 4.011551, 10.856102], [4.168426, 4.054889, 13.638445], [4.167588, 4.038887, 16.553694], [4.283008, 4.017861, 19.301304], [-1.225283, 7.913538, 13.61001], [-1.222629, 7.897463, 16.553694], [-1.187555, 7.956522, 19.501576], [1.359752, 8.141026, 10.683255], [1.332254, 8.051325, 13.60858], [1.324892, 8.038337, 16.553694], [1.330676, 8.084548, 19.507767], [1.514013, 0.015654, 13.589964], [1.521705, 0.045403, 16.553694], [1.488197, -0.018428, 19.524665], [2.973881, 4.062638, 12.195342], [2.979726, 4.085128, 15.080444], [2.974626, 4.076525, 17.974364], [-0.021548, 7.919928, 12.153003], [-0.043524, 7.867979, 15.080444], [-0.030893, 7.905836, 18.011481], [-0.004602, 7.941329, 0.003685], [1.357021, 1.851697, 10.627317], [1.403903, 1.903092, 13.592417], [1.413454, 1.936973, 16.553694], [1.363504, 1.859508, 19.515332], [1.570619, 10.092885, 13.586911], [1.561498, 10.082281, 16.553694], [1.572123, 10.0951, 19.537502], [4.370859, 1.095699, 12.103284], [4.39173, 1.14753, 15.080444], [4.378087, 1.134513, 18.036521], [-1.416471, 10.907609, 12.109553], [-1.398924, 10.940479, 15.080444], [-1.403523, 10.927024, 18.021969], [-1.418249, 10.900113, 0.048918], [0.030151, 4.930173, 10.688137], [0.000495, 4.905424, 13.598284], [-1.7e-05, 4.889788, 16.553694], [0.035865, 4.954588, 19.469201], [2.947019, 7.053844, 13.599495], [2.943675, 7.05601, 16.553694], [2.969244, 7.154801, 19.487404]]}}, "run_times": ["r²SCAN relaxation of a strained layer in the DFT code, 2 runs (20 atoms): 34 to 45 s each on 16 vCPUs (AMD EPYC, Intel Xeon).", "r²SCAN bands and permittivity of a strained layer in the DFT code, 2 runs (20 atoms): 113 to 126 s each on 16 vCPUs (AMD EPYC, Intel Xeon).", "r²SCAN, HSE06, dielectric-dependent hybrid and spin–orbit levels of a strained layer in the DFT code, 2 runs (20 atoms): 94 to 173 s each on 16 vCPUs (AMD EPYC, Intel Xeon).", "r²SCAN relaxation of the superlattice (140 atoms): 173 s on 16 vCPUs (Intel Xeon)."]}